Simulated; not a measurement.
{"formula": "C12H10O4", "space_group": "P-1", "property": "refractive index and optical absorption", "method": {"name": "r²SCAN+rVV10 by independent particles, moved to HSE06's gap, without excitons, local fields, phonons or spin–orbit coupling", "program": "dft", "known_error": "In our tests on three crystals of molecules or rare-gas atoms the refractive index was 6 to 9% too high, partly because their relaxed cells are denser than the measured ones."}, "notes": ["Local fields, which are strong in a molecule or a molecular ion, would lower the index most along its bonds, and can halve the birefringence, though they hardly changed a carbonate's.", "The onsets rest on HSE06's gap, which is too narrow in such crystals, and leave out excitons, which lower a real edge and so take back much of that error, or reverse it. In our two tests, that gap lay 0.3 and 0.4 eV above the measured edge of absorption.", "Coordinates of k are in the reciprocal axes of the conventional cell.", "The remaining notes are on the crystal's structure and ground state.", "In a crystal of molecules, the gap in r²SCAN+rVV10 was typically 35 to 45% narrower than by G₀W₀ in our tests."], "structure": {"cell": {"a": 7.213, "b": 8.266, "c": 8.828, "alpha": 68.59, "beta": 74.17, "gamma": 88.64}, "sites": [["C", "2i", 0.0141, 0.2742, 0.209], ["C", "2i", 0.0556, 0.1174, 0.1835], ["C", "2i", 0.055, 0.0362, 0.6985], ["C", "2i", 0.1281, 0.7946, 0.1488], ["C", "2i", 0.1264, 0.7224, 0.652], ["C", "2i", 0.2034, 0.0391, 0.5546], ["C", "2i", 0.2097, 0.1085, 0.0445], ["C", "2i", 0.2333, 0.8771, 0.5326], ["C", "2i", 0.2421, 0.9511, 0.0301], ["C", "2i", 0.3199, 0.3687, 0.4433], ["C", "2i", 0.3243, 0.1951, 0.4269], ["C", "2i", 0.3322, 0.27, 0.9204], ["H", "2i", 0.0976, 0.3946, 0.1202], ["H", "2i", 0.1538, 0.6022, 0.6302], ["H", "2i", 0.1838, 0.4245, 0.4298], ["H", "2i", 0.2425, 0.3695, 0.8636], ["H", "2i", 0.3321, 0.3575, 0.5669], ["H", "2i", 0.3558, 0.9361, 0.9282], ["H", "2i", 0.4088, 0.3253, 0.9841], ["H", "2i", 0.4386, 0.4541, 0.3419], ["H", "2i", 0.4189, 0.9945, 0.328], ["H", "2i", 0.4388, 0.2425, 0.8207], ["O", "2i", 0.0188, 0.1897, 0.7173], ["O", "2i", 0.1424, 0.6487, 0.1475], ["O", "2i", 0.3637, 0.8683, 0.3974], ["O", "2i", 0.4394, 0.1835, 0.2977]], "relaxed_in": "r²SCAN+rVV10", "starting_structure": "a measured one from the Crystallography Open Database"}, "values": {"refractive_index_at_long_wavelengths": 1.87, "electronic_permittivity": 3.48, "refractive_index_at_589_nm": 1.97, "refractive_index_at_589_nm_by_polarisation": {"at 32° from a": 1.53, "at 51° from b": 2.02, "at 39° from b": 2.29}, "birefringence_at_long_wavelengths": 0.597, "birefringence_at_589_nm": 0.759, "abbe_number": 9.2, "onset_of_direct_absorption_at_1_per_μm_eV": 3.2, "onset_above_band_gap_eV": 0.14, "onset_of_direct_absorption_at_10_per_μm_eV": 3.3, "direct_absorption_at_589_nm_per_μm": 0, "efficiency_of_an_ideal_solar_cell_0.5_μm_thick_by_direct_absorption_percent": 2.7}, "ground_state": {"method": "r²SCAN+rVV10", "program": "dft", "energy_above_hull_meV_per_atom": 200, "magnetic_order": "none"}, "notes_on_the_results": {"notes": ["Every transition is moved up by 0.68 eV, which makes the least direct gap 3.20 eV, as in HSE06. The band gap in HSE06 is 3.06 eV, and without phonons nothing is absorbed between the two.", "The transition across r²SCAN+rVV10's least direct gap, at a point near k = (−0.06, 0.1, 0.23), is weak: its Kane energy 2|p|²/m is 0.21 eV, as a mean over polarisations. The first transition at that point whose mean Kane energy is 1 eV or more lies 0.67 eV higher. But absorption is strong just above that gap, so the transition across the least direct gap doesn't describe the edge.", "Some polarisation reaches 1 per μm at 3.20 eV, and at 3.61 eV all of them do, a spread of 0.40 eV. The first polarisation lies at 44° from c and the last at 56° from a, 73° apart.", "Up to 10 eV, the mean ε₂, smoothed by 0.1 eV, has 6 peaks, of which the lowest in energy and the most prominent are 3.5 at 3.5 eV, 3.5 at 4.4 eV, 2.6 at 5.6 eV and 3.5 at 6.4 eV.", "Sunlight (AM1.5G) offers 1.6 mA/cm² above the band gap of 3.06 eV, of which a film 500 nm thick on a mirror, with no reflection at its front, absorbs 1.1 by direct transitions. With only the radiative loss of a perfect absorber with that gap, a film's efficiency would be 2.7%.", "The remaining notes are on the crystal's structure and ground state.", "Its volume ends 7% smaller than in the measured structure from which it began. The calculation leaves out thermal and zero-point expansion."]}, "run_times": {"this_property": ["HSE06 single point with band energies (52 atoms, 36 k-points, bands at 10 k-points): 30 s on 32 vCPUs (AMD EPYC).", "r²SCAN+rVV10 single point with independent-particle optics (52 atoms, 36 k-points, 201 bands, k·p interpolation between the k-points): 27 s on 16 vCPUs (AMD EPYC).", "r²SCAN+rVV10 single point with independent-particle optics (52 atoms, 36 k-points, 1 k-point for the optics, 71 empty bands): 24 s on 16 vCPUs (AMD EPYC).", "Together these used 30 vCPU-minutes."]}}